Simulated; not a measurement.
{"formula": "Cu2Au2Bi", "space_group": "P4/mbm", "property": "Bader charges", "method": {"name": "r²SCAN, with Bader's analysis of the density", "program": "our DFT code", "known_error": "In our tests on over 100 crystals, our DFT code's and VASP's mean charges of an element differed by 0.01 e in the median, and by about 0.3 e at most, in perchlorates, where our DFT code's match a calculation with all the electrons."}, "notes": ["A Bader charge is not an oxidation state: in a salt it's usually smaller, and in an alloy it also counts how the atoms share the space.", "Our own script averages the atoms' charges, and gives any maximum of the density on a bond between two like atoms of a non-metal or metalloid to those atoms.", "Electrons between the atoms, as in an electride, count as an atom's unless the density has a maximum there.", "The values leave out spin–orbit coupling."], "values": {"mean_charges_e": {"Cu": 0.25, "Au": -0.5, "Bi": 0.49}, "mean_basin_volumes_Å3": {"Cu": 12.0, "Au": 20.6, "Bi": 21.9}}, "structure": {"cell": {"a": 7.453, "c": 3.136}, "sites": [["Cu", "4g", 0.1247, 0.6247, 0], ["Au", "4h", 0.336, 0.836, 0.5], ["Bi", "2a", 0, 0, 0]], "relaxed_in": "r²SCAN", "starting_structure": "a calculated one from the Alexandria database"}, "ground_state": {"method": "r²SCAN", "program": "our DFT code", "energy_above_hull_meV_per_atom": 126, "magnetic_order": "none"}, "run_times": {"this_property": ["Our DFT code, r²SCAN single point with Bader charges (10 atoms, 500 k-points): 39 s on 4 vCPUs (Intel Xeon)."]}}